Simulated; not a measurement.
{"property": "XPS core-level shifts at a defect", "host": "β-Si₃N₄", "formula": "Si3N4", "space_group": "P6_3/m", "defect": "a vacancy of N next to an interstitial H", "symbol": "v_N–H_i(+2)", "charge": 2, "series": ["Core-level shifts of the host's atoms around an interstitial guest next to a vacancy of N in β-Si₃N₄"], "method": "Every value is calculated by DFT, and not measured, in the plane-wave PAW program VASP 6.6.1. The cell has 168 sites, on a lattice from r²SCAN in our DFT code, with one mean-value k-point, a cutoff of 410 eV and the PAW files H, N and Si_GW. The start is the lowest state of this charge in an earlier search of many sites, shapes and spins, in r²SCAN and HSE06. Its relaxation is in the meta-GGA r²SCAN, as a closed shell. That state's bonds, charges and core levels are used to choose at most three atoms, within 5.5 Å of the defect. On that structure, r²SCAN, the screened hybrid HSE06 and the GGA PBEsol give each one's binding energy as the difference of two total energies (ΔSCF), without and with a whole core hole. Its electron leaves the cell, the valence electrons relax, and the atoms and the other core electrons are held. The hole has no spin, and there is no spin–orbit coupling. Such an energy holds a constant of the PAW file, so only its shift is given, from a reference in the same supercell. Our own code aligns each cell with the perfect one by its far atoms' core levels, and takes out the potential of a charged defect's images, as Kumagai and Oba's point charges (Phys. Rev. B 89, 195205) in the crystal's calculated static permittivity. Bader charges are from critic2, with the smooth valence density summed in the whole density's basins, so they can differ from all-electron ones. The warm-ups start from neutral atoms' density, which in a charged cell draws a harmless warning from VASP's mixer (BRMIX).", "definitions": "A positive shift is to a higher binding energy. It's that between two peaks of one sample, with one Fermi level, in the limit of few defects. A defect that moves the Fermi level also moves all the peaks together, which isn't counted. A charged defect's own potential is counted, with no screening by free carriers or by a nearby defect of the other sign. The initial-state part is from the Kohn–Sham core level in the ground state, and the screening part is the rest, which is negative where the electrons screen the hole better than at the reference. The final state is the one that an SCF with a closed shell reached, and there are no satellites, widths or intensities. Few atoms lie beside a dilute defect, so a shift doesn't show that its peak could be seen. A small v is a vacancy.", "lab_check": "This method missed its lab check, whose mark was a mean miss of 25%. On 36 shifts of a host's atom with one or two known bonds changed, r²SCAN's mean miss was 0.63 eV, or 56% of the measured shifts' mean size (59% in HSE06 and 52% in PBEsol). Of the 34 that were measured at 0.3 eV or more, it gave 33 the right sign and 1 almost no shift, but it gave the smaller shift of Si–H in silicon the wrong sign. All are lines of O, C, Si, Ge or As, so no metal's line was checked, and none was measured at a lone defect in a bulk crystal. They are of the same bond at a surface, at an interface or in a film, where its strain, screening and charge differ. Our shift was too large in 13 of the 14 where our defect was charged (mostly O–H), and too small in 15 of the 22 where it was neutral. On 6 shifts between two forms of a guest, mostly in heavily doped or implanted samples, r²SCAN's mean miss was 2.55 eV (89%), with every sign right. Most of that miss is from two shifts in SiO₂ between forms of opposite charge, which it made about 2.5 times too large.", "known_error": "In our tests in r²SCAN, a cell about twice as large moved 35 shifts at 16 charged defects by a mean 0.02 eV (1.5% of their mean size) and at most 0.08, and 12 shifts at 6 neutral ones by a mean 0.04 eV (6%) and at most 0.15, at a deep defect in silicon. A cutoff of 600 eV with harder PAW files for the light elements moved 20 shifts by a mean 0.01 eV (0.7%). Like atoms' core levels in the perfect cells differ by up to 0.04 eV, and mostly by under 0.01, so a shift of under 0.1 eV means little. Searching 61 defects again, with three times the random moves, found a lower state at 7 of their 183 stable charges (4%).", "notes": ["H has no core level.", "In our tests on a few gas molecules, the frozen core of this PAW file for Si made Si 2p shifts about 10% larger than all-electron ΔSCF's in PySCF with bonds to F or Cl, and about 20% with bonds to O."], "lines": [{"line": "Si 2p", "atom": "Si4", "which": "the Si whose bonds the defect changes most, or one of several such, which is on or near a site of its own, 2.4 Å from the nearest part of the defect", "neighbours_in_r²SCAN": "3 N at 1.66 Å", "Bader_charge_in_r²SCAN_e": 2.96, "against": "the line of Si in the perfect crystal", "shift_eV": {"r²SCAN": 1.72, "HSE06": 1.87, "PBEsol": 1.66}, "agreement_between_methods": "The three methods agree on the sign. They span 0.21 eV, or 12% of their mean size.", "parts_in_r²SCAN_eV": {"initial_state": 1.85, "screening": -0.13}, "alignment_and_images_included_in_r²SCAN_eV": 0.79, "reference_sites_in_r²SCAN": [{"neighbours": "4 N at 1.73 to 1.74 Å", "Bader_charge_e": 3.08}]}, {"line": "N 1s", "atom": "N13", "which": "of the N at and around the defect, the one with the largest initial-state shift, which is on or near a site of its own, 2.8 Å from the nearest part of the defect", "neighbours_in_r²SCAN": "3 Si at 1.66 to 1.77 Å", "Bader_charge_in_r²SCAN_e": -2.29, "against": "the line of N on the same kind of site in the perfect crystal", "shift_eV": {"r²SCAN": 1.72, "HSE06": 1.75, "PBEsol": 1.65}, "shift_from_the_mean_line_of_all_its_sites_eV": {"r²SCAN": 1.82, "HSE06": 1.85, "PBEsol": 1.74}, "agreement_between_methods": "The three methods agree on the sign. They span 0.10 eV, or 6% of their mean size.", "parts_in_r²SCAN_eV": {"initial_state": 1.84, "screening": -0.12}, "alignment_and_images_included_in_r²SCAN_eV": 0.78, "reference_sites_in_r²SCAN": [{"is_this_atom's": true, "share": 0.75, "neighbours": "3 Si at 1.73 to 1.74 Å", "Bader_charge_e": -2.31, "shift_from_the_mean_eV": 0.1}, {"share": 0.25, "neighbours": "3 Si at 1.73 Å", "Bader_charge_e": -2.31, "shift_from_the_mean_eV": -0.3}]}], "structure_in_r²SCAN": {"shape": "One H lies between the sites, with 2 Si at 1.74 to 1.78 Å. A 3-fold site of N is empty, 0.31 Å from the H. The empty site of N is of kind 2 of 2, which has 3 Si at 1.73 Å in the perfect crystal.", "largest_force_eV_per_Å": 0.02, "triplet_above_the_closed_shell_at_this_structure_and_k_point_eV": 3.3, "nearest_and_most_shifted_atoms": {"columns": "atom, x, y and z (Å from the defect's middle), Bader charge (e), and initial-state shift (eV; N 1s and Si 2p) from its own site in the perfect crystal, or for one of the defect's own atoms from its reference", "rows": ["H1 0.017 0.156 0.000 -0.70 –", "Si2 -1.510 0.996 -0.002 +2.95 +1.60", "Si3 1.726 0.639 0.001 +2.95 +1.62", "Si4 -0.282 -2.528 -0.001 +2.96 +1.85", "N5 1.405 2.292 0.001 -2.30 +1.25", "N6 -1.426 1.853 1.458 -2.30 +1.24", "N7 -1.426 1.854 -1.461 -2.30 +1.24", "N8 -2.756 -0.159 -0.002 -2.29 +1.44", "N9 2.399 0.064 -1.443 -2.29 +1.33", "N10 2.399 0.065 1.445 -2.29 +1.33", "N11 -0.024 -0.163 2.803 -2.31 +1.14", "N12 -0.025 -0.163 -2.803 -2.31 +1.15", "N13 1.370 -2.632 -0.001 -2.29 +1.84", "N14 -1.044 -2.452 1.475 -2.30 +1.61", "N15 -1.044 -2.453 -1.476 -2.30 +1.61", "Si16 1.565 0.530 -2.906 +3.09 +0.95"]}, "primitive_cell_Å": ["0.0000 0.0000 -2.9061", "3.8027 -6.5865 0.0000", "-7.6055 0.0000 0.0000"], "supercell_matrix": [[0, 2, 1], [0, 1, -1], [-4, -1, 0]], "nearest_image_Å": 13.2}, "run_times": ["r²SCAN relaxation in VASP, with core levels and a triplet's single point (168 atoms): 923 s on 16 vCPUs (Intel Xeon).", "r²SCAN relaxation of the perfect cell in VASP, with core levels and Bader charges (168 atoms): 447 s on 16 vCPUs (AMD EPYC).", "r²SCAN single point in VASP, and its Bader charges in critic2, 2 runs (168 atoms): 247 to 265 s each on 16 vCPUs (AMD EPYC).", "r²SCAN single points without a core hole and with each, in VASP, from a semilocal warm-up, 3 runs (168 atoms): 382 to 829 s each on 16 vCPUs (AMD EPYC, Intel Xeon).", "HSE06 single point without a core hole, in VASP, from a semilocal warm-up, 2 runs (168 atoms): 684 to 724 s each on 16 vCPUs (Intel Xeon).", "HSE06 single point with a core hole, in VASP, from a semilocal warm-up, 5 runs (168 atoms): 758 to 942 s each on 16 vCPUs (AMD EPYC, Intel Xeon).", "PBEsol single points without a core hole and with each, in VASP, from a semilocal warm-up, 3 runs (168 atoms): 148 to 322 s each on 16 vCPUs (Intel Xeon).", "PBEsol single point without a core hole, in VASP, from a semilocal warm-up (168 atoms): 168 s on 16 vCPUs (AMD EPYC)."]}